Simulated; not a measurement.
{"formula": "RbBiCr4O14", "space_group": "P2_1/c", "property": "point defect", "of": {"defect": "interstitial Bi"}, "method": {"name": "HSE06 supercell at one k-point, with the atoms held where r²SCAN left them after a search in PBEsol, and corrected for its size", "program": "VASP 6.6.1, with our DFT code for the band gap and the permittivities, and pydefect 0.10.1 for the correction"}, "notes": ["Charges from +3 to −1 were calculated, in a supercell of 160 atoms whose images lie 12.0 Å apart. There, at one mean-value k-point, away from Γ, VASP relaxed 24 defect structures with PBEsol, and then, with r²SCAN, the best at each charge that the defect held. A relaxation stops, often at its first step in the second functional, once it is predicted to gain under 4 meV more in the first or 8 meV in the second, and that gain is counted. One that runs out of steps may have up to 50 meV left. The size correction (after Kumagai and Oba) uses a static permittivity of 8 to 22 by axis.", "The search stops at a charge of +3, though the defect has more electrons to lose. So a level may be missing where the Fermi level is low.", "Each charge's spin was chosen at a k-point that splits degenerate levels, and in PBEsol unless another came close there, so a higher one may be the true one. Only its likeliest places were calculated, so a lower one may have been missed. Only the nearest neighbours are listed, so longer bonds may be left out.", "In such a compound of Bi and Cr, HSE06's gap may be too wide as well as too narrow, and the levels' depths err with it."], "caution": "Some of these results are doubtful; see the notes after them.", "structure": {"cell": {"a": 8.88, "b": 17.04, "c": 8.3, "beta": 91.71}, "sites": [["Rb", "4e", -0.0029, 0.1234, 0.2639], ["Bi", "4e", 0.4913, 0.1245, 0.2911], ["Cr", "4e", 0.2341, 0.0518, 0.6315], ["Cr", "4e", 0.2695, 0.7033, 0.8377], ["Cr", "4e", 0.2846, 0.1845, 0.9159], ["Cr", "4e", 0.2984, 0.5589, 0.5871], ["O", "4e", 0.0566, 0.0476, 0.6387], ["O", "4e", 0.1267, 0.7066, 0.9466], ["O", "4e", 0.126, 0.2217, 0.8736], ["O", "4e", 0.1637, 0.5176, 0.4907], ["O", "4e", 0.2243, 0.6444, 0.6706], ["O", "4e", 0.2794, 0.1, 0.4705], ["O", "4e", 0.3035, 0.5369, 0.1335], ["O", "4e", 0.2933, 0.1607, 0.1086], ["O", "4e", 0.308, 0.7071, 0.2755], ["O", "4e", 0.3096, 0.1007, 0.7994], ["O", "4e", 0.3663, 0.5016, 0.7269], ["O", "4e", 0.4099, 0.6643, 0.9348], ["O", "4e", 0.4172, 0.2449, 0.8711], ["O", "4e", 0.4299, 0.5839, 0.4642]], "relaxed_in": "r²SCAN", "starting_structure": "a measured one from the Crystallography Open Database"}, "values": {"host_band_gap_eV": 3.42, "stable_charges": [3, 2, 1, 0], "further_charges_may_be_stable": true, "transition_levels": [{"charges": "+3/+2", "above_valence_band_eV": 1.16, "below_conduction_band_eV": 2.26}, {"charges": "+2/+1", "above_valence_band_eV": 1.49, "below_conduction_band_eV": 1.94}, {"charges": "+1/0", "above_valence_band_eV": 2.62, "below_conduction_band_eV": 0.8}]}, "ground_state": {"method": "r²SCAN", "program": "our DFT code", "energy_above_hull_meV_per_atom": 1, "magnetic_order": "none"}, "notes_on_the_results": {"notes": ["VASP then ran HSE06 on four of the defect's structures and on the perfect cell, with the atoms held. Those are the states that were stable in r²SCAN or might become so, and the hybrid hasn't tested any other charge. The valence-band top is the perfect cell's highest level, moved by r²SCAN's step from its k-point to the true top, and the gap of 3.4 eV is HSE06's by our DFT code. These values leave out spin–orbit coupling, which narrows the ground state's gap by 0.06 eV.", "As the Fermi level rises through the gap, the defect's charge goes from +3 to +2, then +1, then 0. (+3/+2) lies 1.16 eV above the valence-band top and 2.26 eV below the conduction-band bottom. (+2/+1) lies 1.49 eV above the valence-band top and 1.94 eV below the conduction-band bottom. (+1/0) lies 2.62 eV above the valence-band top and 0.80 eV below the conduction-band bottom. No negative state was found to be stable in the gap.", "Counting from the valence-band top, the study from r²SCAN's energies, in the same gap, has (+3/+2) at 1.50 eV; (+2/+1) at 1.88 eV; (+1/0) at 2.67 eV.", "At a charge of +3, it has 7 O at 2.22 to 2.64 Å, and 2 O atoms have moved 0.8 to 1.0 Å towards it. At a charge of +2, with one unpaired electron and 79% of the atoms' spin on one Cr, it has 5 O at 2.10 to 2.51 Å, and one Rb atom has moved 0.8 Å away from it. At a charge of +1, with two unpaired electrons and 82% of the atoms' spin on two Cr, it has 4 O at 2.12 to 2.35 Å. At a charge of 0, with three unpaired electrons and 82% of the atoms' spin on three Cr, it has 4 O at 2.09 to 2.38 Å.", "At a charge of 0, HSE06 leaves a force of 1.6 eV/Å, net of any in the perfect cell, on an atom, so that state might gain up to some tenths of an eV by relaxing.", "The remaining notes are on the crystal's structure and ground state.", "Without spin–orbit coupling, a wide gap in r²SCAN of an oxide of Bi is typically within about 10% of the measured edge of absorption."], "on_the_method": {"known_error": "This sort of defect wasn't checked systematically, but donors' levels deeper than 0.1 eV were 0.3 eV from measured ones on average, and anion vacancies' 0.5 eV."}}, "run_times": {"this_property": ["Our DFT code, r²SCAN single point (80 atoms, 8 k-points): 13 s on 16 vCPUs (AMD EPYC).", "Our DFT code, HSE06 single point with band energies (80 atoms, 4 k-points, bands at 3 k-points): 6.7 min on 32 vCPUs (AMD EPYC).", "Our DFT code, r²SCAN single point with band energies (80 atoms, 16 k-points, bands at 4 k-points): 65 s on 16 vCPUs (Intel Xeon).", "Our DFT code, r²SCAN DFPT Γ-point phonons, permittivity and Born charges with their ground state (80 atoms, 18 k-points, further k-points of its own for the field's response): 21 min on 16 vCPUs (AMD EPYC).", "pydefect, finite-size charge corrections, 30 runs: 2 to 4 s each on 4 vCPUs, summing to 77 s.", "Its runs, timed or not, include those on the perfect crystal, and the semilocal search for the defect's structures."]}}